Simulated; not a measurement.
{"material": "amorphous As₂₆Ge₂₁Te₄₈S₅", "family": "selector and phase-change alloys", "design": {"base": "Te", "second": "As", "second_percent": 26, "third": "Ge", "third_percent": 21, "fourth": "S", "fourth_percent": 5}, "nominal_atomic_percent": {"As": 26.0, "Ge": 21.0, "S": 5.0, "Te": 48.0}, "method": "One cell of this glass, which learned potentials quenched from the melt and DFT then relaxed. One cell's values scatter about the glass's. The melts were cooled under a load, which was chosen to bring six trial glasses near their measured densities. So fast a quench leaves more disorder than a real glass has, and the composition may really crystallise or unmix. VASP then calculated the cells in r²SCAN+rVV10 at one k-point, without spin. A cell counts as relaxed if no force is over 0.15 eV/Å. A learned potential proposes how the ions follow a strain or a field, and directions in which it slides are pinned. That can leave one cell's modulus a fifth too high. The moduli are Voigt's averages, an upper bound. Neighbours are counted within 0.4 Å of the sum of their covalent radii but not across four-membered rings, and their means are over the atoms. The mean bond length averages each kind of bond's median. The formation energy is from the elements' crystals and molecules, whose runs had their own cutoff and k-meshes, with no correction. The electrons' responses are plain r²SCAN's. The spectrum is of independent electrons on a finer mesh, with the empty bands raised by HSE06's shift. Tauc's line is fitted where α is 100,000 to 400,000 per cm. The index is at 1550 nm, from that spectrum alone. The index leaves out the defects' absorption, below the Tauc gap or under 0.25 eV in r²SCAN. A nearly gapless cell's index can be a fifth from the others'.", "check_against_measurements": {"summary": "Against measurements on chalcogenide films and glasses, this method's mean error, and its root-mean-square error in a change, were: density 3% low and 4% (32 cases, and 1 with no value); Young's modulus 14% low and 20% (32 cases); index 7% high and 11% (18 cases); dielectric constant κ 4% high and 24% (8 cases, and 2 with no value); Tauc gap 22% low and 29% (27 cases). Over amorphous materials of all sorts, they were 1% high and 2% for 50 bond lengths, and 1% high and 13% for 53 coordination numbers. Between like materials the Tauc gap did no better than predicting no change. There were too few cases to judge dielectric constant κ. No formation energy or thermal conductivity was compared.", "properties": {"density": {"bar": "met", "least_change_taken_as_resolved": "10%"}, "Young's modulus": {"bar": "missed, with an error in a change of 20%, against a bar of 13% and 44% for predicting no change", "least_change_taken_as_resolved": "22%"}, "refractive index": {"bar": "missed, with an error in a change of 11%, against a bar of 3.5% and 22% for predicting no change", "least_change_taken_as_resolved": "13%"}, "mean bond length": {"bar": "missed, with an error in a change of 2.7% among films, against a bar of 2% and 22% for predicting no change", "least_change_taken_as_resolved": "4%"}, "mean coordination number": {"bar": "missed, with an error in a change of 13% (15% among films), against a bar of 10% and 69% for predicting no change", "least_change_taken_as_resolved": "17%"}}, "failed": {"Tauc gap, between like materials": "an error in a change of 29%, against a bar of 9% and 24% for predicting no change"}}, "atoms_in_the_cell": {"As": 26, "Ge": 21, "S": 5, "Te": 48}, "density_g_per_cm3": 5.207, "youngs_modulus_gpa": 21.335, "mean_coordination": 2.7, "mean_bond_length_angstrom": 2.601, "formation_energy_ev_per_atom": 0.058, "static_dielectric_constant": 28.558, "refractive_index": 4.413, "tauc_gap_ev": 0.631, "bulk_modulus_gpa": 19.045, "shear_modulus_gpa": 8.123, "electronic_dielectric_constant": 15.785, "hse06_gap_between_levels_at_gamma_ev": 0.887, "failures": [], "structure_from_the_learned_potential": {"cubic_cell_side_angstrom": 14.565, "positions_angstrom": {"As": [[9.375, 3.775, 0.838], [5.217, 2.393, 5.003], [8.48, 0.633, 13.134], [6.283, 13.825, 3.306], [0.097, 13.992, 13.114], [4.048, 10.393, 2.697], [11.933, 14.443, 2.65], [13.046, 5.327, 10.034], [8.416, 0.652, 10.666], [10.563, 3.017, 8.663], [14.005, 13.039, 8.318], [10.894, 5.775, 13.376], [7.443, 1.628, 7.617], [8.275, 2.878, 9.601], [9.848, 5.178, 11.205], [10.404, 1.744, 14.14], [11.61, 3.43, 10.844], [11.166, 6.916, 10.055], [5.25, 2.793, 7.477], [13.469, 1.483, 5.397], [0.019, 0.404, 9.784], [11.645, 11.772, 13.751], [1.789, 1.254, 6.824], [14.163, 11.664, 13.815], [1.612, 13.58, 11.176], [1.13, 4.189, 6.019]], "Ge": [[6.506, 2.033, 13.461], [2.78, 10.146, 9.236], [3.687, 9.211, 0.558], [4.339, 12.815, 12.788], [11.579, 9.711, 12.31], [2.129, 3.947, 12.091], [4.177, 1.725, 14.334], [12.593, 12.057, 2.696], [6.544, 6.084, 0.72], [13.302, 2.832, 3.328], [5.427, 4.262, 1.968], [12.83, 6.376, 3.455], [13.167, 5.983, 12.378], [5.123, 12.37, 1.667], [6.898, 11.573, 5.911], [2.44, 7.691, 5.601], [2.326, 6.139, 9.199], [9.382, 9.402, 7.56], [12.874, 9.339, 5.428], [7.112, 11.068, 9.552], [14.258, 8.48, 0.918]], "S": [[3.519, 3.408, 1.078], [8.024, 12.173, 7.788], [12.972, 6.601, 1.176], [2.884, 1.828, 12.439], [1.689, 4.06, 9.887]], "Te": [[11.137, 10.345, 1.365], [10.847, 8.268, 4.228], [9.791, 8.166, 13.417], [2.746, 10.133, 6.655], [4.85, 13.17, 5.404], [5.835, 0.9, 11.051], [13.752, 1.211, 1.351], [8.506, 3.237, 5.834], [6.543, 11.874, 14.115], [6.042, 8.442, 14.166], [13.113, 9.104, 8.055], [9.818, 14.289, 1.149], [8.777, 11.744, 11.456], [8.436, 12.493, 4.0], [11.021, 0.448, 8.3], [3.956, 5.725, 12.598], [2.762, 8.128, 10.919], [12.398, 11.863, 5.265], [0.094, 4.286, 13.695], [4.557, 6.149, 7.962], [2.91, 1.192, 4.445], [0.763, 4.496, 3.415], [3.183, 14.07, 0.849], [1.39, 13.213, 6.607], [0.441, 11.903, 1.753], [11.018, 0.563, 5.498], [0.499, 11.359, 10.171], [13.242, 3.663, 6.781], [6.344, 8.988, 2.929], [2.18, 7.135, 0.781], [11.025, 4.125, 3.136], [7.355, 4.548, 13.194], [3.796, 0.862, 8.422], [6.704, 8.965, 5.748], [5.673, 5.128, 10.429], [4.665, 11.982, 9.927], [0.376, 8.551, 3.988], [10.621, 6.832, 7.453], [0.572, 6.61, 7.259], [7.337, 2.396, 1.937], [13.939, 8.473, 12.512], [8.028, 5.675, 7.044], [8.563, 6.514, 2.233], [10.93, 10.66, 9.831], [12.636, 14.316, 11.441], [4.772, 4.921, 4.401], [2.699, 10.678, 13.209], [7.391, 8.547, 9.167]]}}, "structure_relaxed_by_dft": {"cubic_cell_side_angstrom": 14.599, "positions_angstrom": {"As": [[9.359, 3.859, 0.783], [5.323, 2.351, 5.004], [8.545, 0.645, 13.149], [6.263, 13.934, 3.301], [14.485, 14.126, 13.111], [3.982, 10.451, 2.691], [11.925, 14.535, 2.672], [13.175, 5.331, 10.09], [8.474, 0.633, 10.679], [10.626, 3.016, 8.654], [13.832, 13.245, 8.421], [11.038, 5.643, 13.44], [7.493, 1.627, 7.646], [8.319, 2.893, 9.618], [9.984, 5.14, 11.262], [10.475, 1.851, 14.119], [11.74, 3.393, 10.838], [11.289, 6.927, 10.151], [5.251, 2.721, 7.533], [13.619, 1.54, 5.268], [14.444, 0.558, 9.849], [11.539, 11.734, 13.776], [1.946, 1.291, 6.805], [14.078, 11.769, 13.778], [1.484, 13.773, 11.197], [1.214, 4.227, 6.032]], "Ge": [[6.538, 2.012, 13.49], [2.739, 10.179, 9.171], [3.716, 9.211, 0.556], [4.173, 12.803, 12.865], [11.535, 9.57, 12.433], [2.181, 3.979, 12.151], [4.191, 1.734, 14.332], [12.573, 12.139, 2.736], [6.485, 6.128, 0.612], [13.302, 2.935, 3.255], [5.423, 4.275, 1.908], [12.889, 6.337, 3.595], [13.319, 5.961, 12.449], [5.124, 12.418, 1.689], [6.967, 11.638, 5.914], [2.555, 7.738, 5.707], [2.333, 6.102, 9.152], [9.546, 9.423, 7.719], [12.943, 9.338, 5.468], [7.103, 11.03, 9.543], [14.404, 8.389, 1.036]], "S": [[3.499, 3.368, 1.087], [8.02, 12.218, 7.847], [13.056, 6.557, 1.296], [2.931, 1.846, 12.413], [1.718, 4.054, 9.938]], "Te": [[11.152, 10.382, 1.422], [10.892, 8.215, 4.354], [9.856, 7.961, 13.705], [2.447, 10.254, 6.615], [4.864, 13.156, 5.391], [5.88, 0.791, 11.082], [13.838, 1.159, 1.412], [8.572, 3.255, 5.862], [6.45, 11.895, 14.11], [6.068, 8.522, 14.118], [13.189, 9.168, 8.106], [9.933, 14.345, 0.988], [8.694, 11.7, 11.512], [8.47, 12.702, 4.052], [11.072, 0.433, 8.323], [3.935, 5.858, 12.65], [2.72, 8.104, 10.843], [12.394, 11.844, 5.303], [0.13, 4.191, 13.758], [4.577, 6.131, 7.905], [3.04, 1.149, 4.375], [0.809, 4.523, 3.425], [3.183, 14.123, 0.815], [0.939, 13.488, 6.459], [0.344, 11.956, 1.66], [11.207, 0.569, 5.432], [0.524, 11.483, 10.139], [13.401, 3.607, 6.837], [6.303, 9.126, 2.949], [2.344, 7.052, 0.866], [10.997, 4.202, 3.185], [7.401, 4.538, 13.18], [3.899, 0.632, 8.364], [6.65, 9.028, 5.738], [5.663, 5.178, 10.46], [4.658, 11.873, 10.044], [0.462, 8.599, 4.041], [10.717, 6.855, 7.531], [0.553, 6.607, 7.228], [7.333, 2.391, 1.843], [13.986, 8.494, 12.604], [8.132, 5.743, 6.921], [8.495, 6.532, 2.156], [10.931, 10.695, 9.966], [12.456, 14.343, 11.424], [4.837, 4.869, 4.382], [2.563, 10.615, 13.282], [7.415, 8.517, 9.153]]}}, "run_times": ["melt and quench on a learned NEP in LAMMPS, and an anneal on PET-MAD-S 1.6, 6 runs (100 atoms): 896 to 1,293 s each on 4 vCPUs (AMD EPYC).", "r²SCAN+rVV10 relaxation in VASP, 6 runs (100 atoms): 661 to 1,878 s each on 16 vCPUs (AMD EPYC, Intel Xeon).", "r²SCAN response to a field in VASP, 3 runs (100 atoms): 1,800 to 4,118 s each on 16 vCPUs (AMD EPYC, Intel Xeon).", "r²SCAN+rVV10 force constants in VASP, 3 runs (100 atoms): 749 to 836 s each on 16 vCPUs (AMD EPYC, Intel Xeon).", "r²SCAN+rVV10 elastic constants in VASP, 6 runs (100 atoms): 884 to 1,396 s each on 16 vCPUs (AMD EPYC).", "HSE06 levels in VASP, 4 runs (100 atoms): 147 to 192 s each on 16 vCPUs (AMD EPYC, Intel Xeon).", "r²SCAN optical spectrum in VASP, 4 runs (100 atoms): 523 to 1,053 s each on 16 vCPUs (AMD EPYC, Intel Xeon).", "r²SCAN response to a field in VASP, with no result: 7,635 s on 16 vCPUs (AMD EPYC)."]}